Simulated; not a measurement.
{"formula": "Ba4NiO6", "space_group": "R-3c", "property": "spin–orbit splittings at the band edges", "method": {"name": "r²SCAN with spin–orbit coupling", "program": "dft", "known_error": "In our tests on 11 semiconductors with no atom heavier than tellurium, r²SCAN's split-off energies were typically 5% under the measured ones (in Carrier and Wei, arXiv:cond-mat/0403409), while its gaps are usually too narrow, and its spin splittings have had only one test against measurement (Sakano et al., arXiv:1205.3005)."}, "notes": ["The bands, and so the gap, were made self-consistent with spin–orbit coupling, with no atom moved.", "The crystal has an inversion, which with time reversal keeps every level twofold, so no band's spins are split.", "The remaining notes are on the crystal's structure and ground state.", "In a compound of low-spin Fe, Co or Ni without moments, the gap in r²SCAN+U can be too wide as well as too narrow."], "structure": {"cell": {"a": 10.082, "c": 12.657}, "sites": [["Ba", "6a", 0, 0, 0.25], ["Ba", "18e", 0.3706, 0, 0.25], ["Ni", "6b", 0, 0, 0], ["O", "36f", 0.0187, 0.1688, 0.4105]], "relaxed_in": "r²SCAN+U (U = 2.4 eV on Ni)", "starting_structure": "a guess, made by putting other elements into another crystal's structure, and relaxing or resizing it with learned potentials"}, "values": {"r²SCAN_gap_without_the_coupling_eV": 1.25, "r²SCAN_gap_with_the_coupling_eV": 1.24, "valence_top_at": "Γ", "conduction_bottom_at": "Γ", "valence_spin_splitting_meV": 0, "valence_spin_splitting_coefficient_α_eV_Å": 0, "conduction_spin_splitting_meV": 0, "conduction_spin_splitting_coefficient_α_eV_Å": 0}, "ground_state": {"method": "r²SCAN+U", "program": "dft", "energy_above_hull_meV_per_atom": 57, "magnetic_order": "none"}, "notes_on_the_results": {"notes": ["Without the coupling, neither edge is a threefold level that lies clear of the other bands, so no split-off energy is given."]}, "run_times": {"this_property": ["r²SCAN single point, 2 runs (22 atoms): 9 s (32 k-points) and 15 s (108 k-points) on 4 vCPUs (AMD EPYC).", "r²SCAN single point with band energies (22 atoms, 32 k-points, bands at 23 k-points): 8 s on 16 vCPUs (AMD EPYC).", "r²SCAN single point with band energies (22 atoms, 32 k-points, bands at 19 k-points): 19 s on 4 vCPUs (AMD EPYC).", "r²SCAN+SOC single point with band energies (22 atoms, 32 k-points, with a search for the band edges over many further k-points): 16 s on 16 vCPUs (AMD EPYC).", "Together these used 9.3 vCPU-minutes."]}}